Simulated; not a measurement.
{"formula": "C8H10FeO4", "space_group": "P-1", "property": "lattice thermal conductivity", "of": {"temperature_K": 600}, "method": {"name": "the phonons' Boltzmann equation with three-phonon, four-phonon and isotope scattering but none by spins, and wave-like tunnelling between branches, on forces from r²SCAN+rVV10", "program": "The DFT code, phono3py 4.13 and FourPhonon 1.3, with our own scripts for the force constants", "known_error": "In our tests near 300 K, some in PBEsol, crystals that were too anharmonic for this method or had imaginary modes came out at 0.3 to 4 times the measured value."}, "notes": ["The forces are those of the antiferromagnetic state that was calculated, at 0 K. Heat that the spins carry is left out, and so is their scattering of phonons. That scattering would lower the lattice's part, above all where the spins are disordered. In our test at 300 K, MnF₂, MnO and MnTe, and NiO and Fe₂O₃ with a U, came out at 0.7 to 1.4 times their measured conductivities, but Cr₂O₃ at 3.4 times.", "An element's sites are numbered in the order in which the structure lists them.", "Wavevectors q are in the reciprocal axes of the conventional cell.", "The remaining notes are on the crystal's structure and ground state.", "Without a U, the gap in r²SCAN+rVV10 of a compound with moments on an open d shell can be several times too narrow.", "r²SCAN+rVV10 can choose the wrong magnetic order, or give one to a crystal that really has none."], "caution": "Some of these results are doubtful; see the notes after them.", "values": {"conductivity_W_per_m_K": null}, "structure": {"cell": {"a": 5.142, "b": 6.534, "c": 13.069, "alpha": 99.48, "beta": 100.93, "gamma": 102.25}, "sites": [["Fe", "2i", 0.2398, 0.3941, 0.4548], ["H", "2i", 0.0436, 0.9938, 0.1456], ["H", "2i", 0.0859, 0.9759, 0.6744], ["H", "2i", 0.1294, 0.704, 0.7859], ["H", "2i", 0.1629, 0.9408, 0.9612], ["H", "2i", 0.1771, 0.3449, 0.78], ["H", "2i", 0.258, 0.339, 0.9721], ["H", "2i", 0.312, 0.8234, 0.2188], ["H", "2i", 0.4708, 0.8476, 0.8466], ["H", "2i", 0.4514, 0.7593, 0.0336], ["H", "2i", 0.4853, 0.5107, 0.1552], ["C", "2i", 0.1678, 0.0074, 0.8899], ["C", "2i", 0.2681, 0.8644, 0.81], ["C", "2i", 0.2884, 0.9605, 0.7111], ["C", "2i", 0.3452, 0.2371, 0.9201], ["C", "2i", 0.3727, 0.8069, 0.6323], ["C", "2i", 0.3756, 0.3291, 0.8218], ["C", "2i", 0.4826, 0.1843, 0.7432], ["C", "2i", 0.5036, 0.2871, 0.6487], ["O", "2i", 0.1847, 0.6561, 0.5667], ["O", "2i", 0.293, 0.2424, 0.5733], ["O", "2i", 0.2763, 0.5782, 0.3476], ["O", "2i", 0.3784, 0.1773, 0.3635]], "relaxed_in": "r²SCAN+rVV10", "starting_structure": "a measured one from the Crystallography Open Database"}, "ground_state": {"method": "r²SCAN+rVV10", "program": "dft", "energy_above_hull_meV_per_atom": 115, "magnetic_order": "antiferromagnetic"}, "notes_on_the_results": {"notes": ["The conductivity isn't settled, since the calculation gives its phonons a mean width of 24.6% of their frequencies, counting none as over 100%, which is too wide for the method, whose limit is 8%. That width may be the method's error, since the crystal has stiff bonds, with phonons up to 3072 cm⁻¹, and where such bonds swing, as in a molecular ion, this method can overstate four-phonon scattering. Without four-phonon scattering, whose calculated rates are unsure once they are so high, the mean width would be 6.9%. The fitted force constants give no imaginary phonon.", "Much of the heat would pass by tunnelling between modes, which this method overestimates in a crystal of weakly bound layers, chains or molecules. The solution itself came to 2.39 W/(m K), as a mean over directions. That and the figures below may be far off, and count as no values. In our tests, crystals that were too anharmonic mostly came out at 0.4 to 0.9 times their measured conductivities, but CuI at 4 times. The force constants were fitted to the forces in 70 randomly displaced supercells, with Born charges found by perturbation theory with PBEsol+U, on the crystal as relaxed in that, with a U of 3.5 eV on Fe.", "By direction, the solution came to 3.20 W/(m K) along a, 2.06 along b and 1.73 along c, and its principal values are 1.52, 2.00 and 3.65. The lowest lies 24° from c. The lowest isn't settled, since much of it is tunnelling between modes, which this method overestimates across weakly bound layers or chains.", "The heat capacity is 2.82 MJ/(m³ K). In displacements as large as classical thermal motion's, the cubic forces are 17% of the harmonic ones. The strongest bonds set that figure, which says little of a loosely held atom. Over all the modes, most of which carry little heat, the phonons' widths are on average 24.6% of their frequencies, and would be 6.9% without four-phonon scattering. Four-phonon collisions make 39% of the scattering of those that carry the heat.", "Half of the heat is carried by phonons below 42 cm⁻¹, and nine tenths below 282, in a spectrum that reaches 3072 and whose widest gap runs from 1572 to 2992. Half is carried by free paths of over 0.86 nm, in modes that hold 0.50% of the heat capacity. Half is carried by phonons that are faster than 2.0 km/s, and half by those that live longer than 0.52 ps. These medians follow whichever modes still carry the heat, so more scattering can raise them.", "By frequency, in steps of 50 cm⁻¹ from zero, the shares of the heat are 56, 12, 6, 7, 4, 5, 2, 2 and 1%, with 5% above 450. By branch, counted from the lowest at each wavevector, the first 6 carry 17, 29, 12, 2, 3 and 2%, and the other 132 together 35%.", "These are the 8 modes with the largest shares of the heat on this mesh of 105 wavevectors, each with its number of equivalent wavevectors, its frequency, speed and lifetime, and their joint share: branch 3 at q = (0, 0, 1/3), ×2, 31 cm⁻¹, 2.5 km/s, 3.1 ps, 6.5%; branch 2 at q = (0, 0, 1/3), ×2, 20 cm⁻¹, 2.5 km/s, 2.6 ps, 5.5%; branch 2 at q = (0, 1/5, 0), ×2, 30 cm⁻¹, 2.8 km/s, 1.8 ps, 5.3%; branch 2 at q = (0, 1/5, −1/3), ×2, 35 cm⁻¹, 2.9 km/s, 1.4 ps, 4.1%; branch 1 at q = (0, 1/5, 0), ×2, 25 cm⁻¹, 2.6 km/s, 1.3 ps, 3.4%; branch 1 at q = (1/7, −1/5, 0), ×2, 23 cm⁻¹, 3.4 km/s, 0.68 ps, 2.8%; branch 2 at q = (1/7, −1/5, 0), ×2, 33 cm⁻¹, 2.4 km/s, 1.3 ps, 2.7%; branch 3 at q = (1/7, 0, 0), ×2, 43 cm⁻¹, 3.3 km/s, 0.69 ps, 2.6%. The modes nearest Γ also stand for the longer waves that the mesh misses, so their shares, and those of the lowest frequencies, depend on the mesh. The four-phonon rates are sampled at random, so the lifetime and share of a mode that is scattered mostly that way can be far off.", "It would be 5% higher without four-phonon scattering, the same with one isotope of each element, and the same by relaxation times, which treat every collision as resisting the flow. Tunnelling between modes gives 96% of it, or 2.3 W/(m K), which is left out of the shares of the heat above. In grains of 100 nm, whose walls scatter every phonon, it is 2.39 W/(m K), or 100% as much. That includes 2.3 W/(m K) of tunnelling, which was calculated again with the walls' scattering added to the modes' widths. Of the heat in those grains, tunnelling aside, half is carried below 43 cm⁻¹ and nine tenths below 287, and the lowest three branches carry 57%. Tunnelling isn't calculated again for the mean values without four-phonon scattering and with one isotope of each element, but is held at 2.3 W/(m K).", "By the fitted force constants, the lowest optical mode at Γ is 54 cm⁻¹, with 81% of its kinetic energy on O (27% on O4 and 22% on O3) and 13% on C; and the lowest mode of the waves that double the cell, at q = (1/2, 0, 0), is 18 cm⁻¹, with 48% of its kinetic energy on O (25% on O4 and 12% on O3), 30% on C and 18% on Fe. Under 40 cm⁻¹ the fit can be off by tens of cm⁻¹, and can hide a weak instability. A mode can be low because its atoms are heavy, so these shares needn't show which atom is held most loosely.", "At 600 K its phonons are strongly damped. Heat then also shifts their frequencies, which is left out, and can change the value by a third or more. The widths and the four-phonon share may be too high, and the conductivity too low, since the crystal has stiff bonds, with phonons up to 3072 cm⁻¹, and where such bonds swing, as in a molecular ion, this method can overstate four-phonon scattering. Hydrogen's zero-point motion is large, and its effect on the force constants is left out. In our test, r²SCAN gave LiH 1.5 times its measured conductivity, and NaH 3 times a pressed pellet's.", "In its harmonic spectrum, by frozen waves, a mode at Γ or on the zone's boundary is too soft, beside the calculation's noise, to be sure of its frequency or that it's real."]}, "run_times": {"this_property": ["Drawing of randomly displaced supercells: 33 s on 4 vCPUs (AMD EPYC).", "r²SCAN+rVV10 single point, 74 runs (spin-polarised): from 1.8 min (368 atoms, 2 k-points) to 23 min (460 atoms, 2×2×2 k-mesh) on 16 vCPUs, summing to 8.7 h.", "PBEsol+U single point, 2 runs (92 atoms, spin-polarised): 11 s (16 k-points) and 52 s (48 k-points) on 16 vCPUs (AMD EPYC).", "PBEsol+U relaxation, 3 runs (92 atoms, spin-polarised): from 19 s (24 k-points, 2 steps) to 96 s (30 k-points, 17 steps) on 16 vCPUs (AMD EPYC), summing to 2.6 min.", "PBEsol+U single point with band energies, 2 runs (92 atoms, 48 k-points, spin-polarised): 65 s (bands at 68 k-points) and 65 s (bands at 29 k-points) on 16 vCPUs (AMD EPYC).", "PBEsol+U DFPT permittivity and Born charges with their ground state (92 atoms, 48 k-points, 48-point k-mesh for the field's response in a reduced basis, spin-polarised): 17 min on 32 vCPUs (AMD EPYC).", "phono3py and FourPhonon, phonon Boltzmann transport with three-phonon scattering and randomly sampled four-phonon processes, after a fit of force constants to given forces (46 atoms, 105 three-phonon q-points): 76 min on 16 vCPUs (AMD EPYC).", "Together these used 169 vCPU-hours."]}}